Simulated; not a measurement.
{"formula": "Zr6O11", "space_group": "Pmm2", "property": "quasiparticle band gap", "method": {"name": "G₀W₀ from r²SCAN, without phonons or spin–orbit coupling, but for the values that name the coupling", "program": "dft", "known_error": "In our tests on 47 oxides of early transition metals, G₀W₀ from r²SCAN was nearly always too wide: by 0.3 eV on average against ten band gaps, and by 1.2 against 37 edges of absorption. With Ti, V or Cr that is probably partly because our basis is incomplete."}, "notes": ["For the gap with spin–orbit coupling, each band edge is moved as the coupling moves it in r²SCAN.", "The DFT code gives the quasiparticle levels, and our own scripts extrapolate them in plane waves and k-points and interpolate them onto a denser mesh of k-points.", "Coordinates of k are in the reciprocal axes of the conventional cell."], "caution": "The crystal's structure or ground state is in some doubt; see the notes after the results.", "values": {"band_gap_eV": 1.36, "gap_type": "indirect", "valence_top_at": "zone-boundary point k = (0, 0.5, 0.5)", "conduction_bottom_at": "near k = (0.5, 0.33, 0)", "least_direct_gap_eV": 1.81, "least_direct_gap_at": "near k = (0.5, 0.25, 0.11)", "numerical_error_eV": 0.05, "quasiparticle_weight_at_valence_top": 0.75, "quasiparticle_weight_at_conduction_bottom": 0.75, "gap_between_the_same_states_in_r²SCAN_eV": 0.68, "gap_between_the_same_states_with_bare_exchange_eV": 6.4, "band_gap_with_spin_orbit_eV": 1.35, "least_direct_gap_with_spin_orbit_eV": 1.79}, "structure": {"cell": {"a": 3.587, "b": 3.604, "c": 15.612}, "sites": [["Zr", "1a", 0, 0, 0], ["Zr", "1a", 0, 0, 0.3313], ["Zr", "1a", 0, 0, 0.6645], ["Zr", "1d", 0.5, 0.5, 0.1665], ["Zr", "1d", 0.5, 0.5, 0.4969], ["Zr", "1d", 0.5, 0.5, 0.8319], ["O", "1b", 0, 0.5, 0.0655], ["O", "1b", 0, 0.5, 0.2337], ["O", "1b", 0, 0.5, 0.3972], ["O", "1b", 0, 0.5, 0.5641], ["O", "1b", 0, 0.5, 0.7311], ["O", "1b", 0, 0.5, 0.8984], ["O", "1c", 0.5, 0, 0.1046], ["O", "1c", 0.5, 0, 0.4311], ["O", "1c", 0.5, 0, 0.5989], ["O", "1c", 0.5, 0, 0.7669], ["O", "1c", 0.5, 0, 0.9351]], "relaxed_in": "r²SCAN", "starting_structure": "a calculated one from the Alexandria database"}, "ground_state": {"method": "r²SCAN", "program": "dft", "energy_above_hull_meV_per_atom": 82, "band_gap_eV": 0.68, "magnetic_order": "none"}, "notes_on_the_results": {"notes": ["On 96 k-points, with the screening and the empty bands cut off at 100 eV, G₀W₀'s gap is an unconverged 1.34 eV. Extrapolating the mesh, from 36 and 96 points, changes that by 0.00 eV. Extrapolating the basis, by runs with harder PAW files and cutoffs of up to 260 eV on a coarser mesh, and by a remainder that is fitted to higher cutoffs in small cells, changes it by +0.03 eV. The numerical error is about ±0.05 eV, mostly from the basis.", "Spin–orbit coupling changes r²SCAN's gap by under 0.02 eV.", "The remaining notes are on the crystal's structure and ground state.", "Learned potentials relaxed some other structures of this formula and put them higher, and DFT didn't calculate them, so one may still be lower."]}, "run_times": {"this_property": ["G₀W₀@r²SCAN quasiparticle energies with their ground state, 2 runs (17 atoms): 24 s (36 k-points, 527 bands, 100 eV screening cutoff) and 45 s (16 k-points, 1,040 bands, 165 eV screening cutoff) on 16 vCPUs (AMD EPYC).", "G₀W₀@r²SCAN quasiparticle energies with their ground state, 2 runs (17 atoms): 30 s (96 k-points, 527 bands, 100 eV screening cutoff) and 67 s (16 k-points, 1,990 bands, 260 eV screening cutoff) on 60 vCPUs (AMD EPYC).", "G₀W₀@r²SCAN quasiparticle energies with their ground state, 2 runs (17 atoms, 16 k-points): 50 s (527 bands, 100 eV screening cutoff) and 86 s (562 bands, 105 eV screening cutoff) on 4 vCPUs (Intel Xeon).", "r²SCAN single point with band energies, 2 runs (17 atoms, 140 k-points): 15 s (bands at 31 k-points) and 21 s (bands at 4 k-points) on 4 vCPUs (Intel Xeon 6975P-C).", "r²SCAN+SOC single point with band energies (17 atoms, 72 k-points, with a search for the band edges over many further k-points): 42 s on 4 vCPUs (AMD EPYC 9R45).", "Together these used 2.2 vCPU-hours."]}}